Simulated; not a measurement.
{"formula": "Na(H3PO4)(HSO4)", "space_group": "P2_1", "property": "surface energy and band edges", "of": {"face": "(1 0 -1)", "termination": "O, with H (out of HO) at 0.16 Å, O at 0.63 Å, HS at 1.38 Å, O at 1.50 Å, O (out of HO) at 1.70 Å and PO at 2.12 Å beneath it as cut"}, "method": {"name": "r²SCAN+rVV10 on a slab", "program": "dft"}, "notes": ["The cut isn't flat, but goes round some atoms.", "The cut breaks 9.4 Na–O (2.34 to 2.68 Å) bonds per nm², besides 6.2 H···O (1.58 Å) hydrogen bonds, for the two new faces together.", "The slab is bare and stoichiometric. A learned potential (PET-OMat) chose its cut and starting positions, from which r²SCAN+rVV10 relaxed it.", "The remaining notes are on the crystal's structure and ground state.", "The gap in r²SCAN+rVV10 is typically 20 to 30% too narrow, by our tests."], "caution": "Some of these results are doubtful; see the notes after them.", "structure": {"cell": {"a": 5.416, "b": 6.71, "c": 8.483, "beta": 96.43}, "sites": [["Na", "2a", 0.0133, 0, 0.4461], ["H", "2a", 0.0884, 0.6398, 0.927], ["H", "2a", 0.1552, 0.5504, 0.2476], ["H", "2a", 0.4325, 0.0427, 0.868], ["H", "2a", 0.4556, 0.516, 0.7761], ["P", "2a", 0.1235, 0.251, 0.8803], ["S", "2a", 0.4588, 0.2676, 0.3613], ["O", "2a", 0.0105, 0.6374, 0.2664], ["O", "2a", 0.0466, 0.7643, 0.9853], ["O", "2a", 0.1799, 0.4596, 0.8286], ["O", "2a", 0.2862, 0.2766, 0.4802], ["O", "2a", 0.2798, 0.7684, 0.5791], ["O", "2a", 0.3622, 0.1361, 0.9429], ["O", "2a", 0.3999, 0.0609, 0.2801], ["O", "2a", 0.3999, 0.4234, 0.2396]], "relaxed_in": "r²SCAN+rVV10", "starting_structure": "a calculated one from the Materials Project", "slab": {"atoms": 90, "thickness_A": 14.4, "surface_cell": {"a": 6.71, "b": 9.54, "gamma": 90.0}}}, "values": {"surface_energy_J_per_m2": null, "ionisation_energy_eV": null, "electron_affinity_eV": null}, "ground_state": {"method": "r²SCAN+rVV10", "program": "dft", "energy_above_hull_meV_per_atom": 0, "magnetic_order": "none"}, "notes_on_the_results": {"notes": ["More than 3.5 Å below the face, neighbouring atoms move 0.5 Å against each other as the slab relaxes, so it may no longer be a piece of this crystal. So its figures are unreliable, and none is given as a value."], "on_the_method": {"known_error": "None applies, since it gives no value."}}, "run_times": {"this_property": ["The learned potential PET-OMat, first guess at the structure, which DFT may not use (30 atoms): 15 s on 4 vCPUs (AMD EPYC).", "The learned potential PET-OMat, screening and relaxations of candidate slabs, 4 runs: from 5.2 min (at most 128 atoms, 1 face) to 17 min (at most 128 atoms, 12 faces) on 16 vCPUs (AMD EPYC), summing to 34 min.", "r²SCAN+rVV10 relaxation in a fixed cell, 9 runs (cell with vacuum): from 26 s (60 atoms, 9 k-points, 8 steps) to 81 s (90 atoms, 6 k-points, 10 steps) on 16 vCPUs (Intel Xeon), summing to 9.0 min.", "r²SCAN+rVV10 single point, 14 runs: from 9 s (30 atoms, 54 k-points) to 43 s (150 atoms, 9 k-points, cell with vacuum) on 16 vCPUs, summing to 5.4 min.", "r²SCAN+rVV10 single point, 2 runs (30 atoms, 36 k-points): 19 s each on 4 vCPUs (Intel Xeon).", "r²SCAN+rVV10 single point with band energies, 4 runs (cell with vacuum): from 96 s (90 atoms, 12 k-points, bands at 22 k-points) to 1.9 min (150 atoms, 6 k-points, bands at 14 k-points) on 16 vCPUs (Intel Xeon), summing to 7.2 min.", "r²SCAN+rVV10 single point with band energies, 2 runs (30 atoms, bands at 1 k-point): 15 s (24 k-points) and 23 s (30 k-points) on 4 vCPUs (Intel Xeon).", "HSE06 single point with band energies (30 atoms, 24 k-points, bands at 1 k-point): 30 s on 16 vCPUs (AMD EPYC).", "HSE06 single point, 4 runs (cell with vacuum): from 45 s (60 atoms, 6 k-points) to 86 s (90 atoms, 4 k-points) on 16 vCPUs (Intel Xeon), summing to 4.3 min.", "Together these used 16 vCPU-hours.", "These runs were for 5 cuts of its faces together."]}}